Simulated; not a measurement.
{"formula": "Y3In5O12", "space_group": "Ia-3d", "property": "Bader charges", "method": {"name": "r²SCAN, with Bader's analysis of the density", "program": "our DFT code", "known_error": "In our tests on over 100 crystals, our DFT code's and VASP's mean charges of an element differed by 0.01 e in the median, and by about 0.3 e at most, in perchlorates, where our DFT code's match a calculation with all the electrons."}, "notes": ["Sites are numbered by element in the order of the structure's list, and are given only where an element's atoms differ by 0.05 e or more.", "A Bader charge is not an oxidation state: in a salt it's usually smaller, and in an alloy it also counts how the atoms share the space.", "Our own script averages the atoms' charges, and gives any maximum of the density on a bond between two like atoms of a non-metal or metalloid to those atoms.", "The remaining notes are on the crystal's structure and ground state.", "The gap of an oxide of Zn, Cd, In or tetravalent Sn in r²SCAN is often half the real one."], "values": {"mean_charges_e": {"Y": 2.3, "In": 1.86, "O": -1.35}, "charges_of_unlike_sites_e": {"In1": 1.96, "In2": 1.8}, "mean_basin_volumes_Å3": {"Y": 12.7, "In": 13.5, "O": 14.1}}, "structure": {"cell": {"a": 13.002}, "sites": [["Y", "24c", 0.125, 0, 0.25], ["In", "16a", 0, 0, 0], ["In", "24d", 0.375, 0, 0.25], ["O", "96h", 0.0208, 0.064, 0.6525]], "relaxed_in": "r²SCAN", "starting_structure": "a calculated one from the Alexandria database"}, "ground_state": {"method": "r²SCAN", "program": "our DFT code", "energy_above_hull_meV_per_atom": 105, "magnetic_order": "none"}, "run_times": {"this_property": ["Our DFT code, r²SCAN single point with Bader charges (80 atoms, 32 k-points): 23 s on 16 vCPUs (AMD EPYC)."]}}